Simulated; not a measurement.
{"formula": "Ba4PtTi3O12", "space_group": "P3m1", "property": "Bader charges", "method": {"name": "r²SCAN, with Bader's analysis of the density", "program": "our DFT code", "known_error": "In our tests on over 100 crystals, our DFT code's and VASP's mean charges of an element differed by 0.01 e in the median, and by about 0.3 e at most, in perchlorates, where our DFT code's match a calculation with all the electrons."}, "notes": ["Sites are numbered by element in the order of the structure's list, and are given only where an element's atoms differ by 0.05 e or more.", "A Bader charge is not an oxidation state: in a salt it's usually smaller, and in an alloy it also counts how the atoms share the space.", "Our own script averages the atoms' charges, and gives any maximum of the density on a bond between two like atoms of a non-metal or metalloid to those atoms.", "The values leave out spin–orbit coupling.", "The remaining notes are on the crystal's structure and ground state.", "In our tests on compounds of Rh, Ir, Pd, Pt or Au with oxygen or a halogen, the gap in r²SCAN was typically 30 to 50% narrower than HSE06's, which may itself be too wide.", "With spin–orbit coupling a gap in r²SCAN is usually too narrow, so it needn't be nearer the real one than the gap without."], "caution": "The crystal's structure or ground state is in some doubt; see the notes after the results.", "structure": {"cell": {"a": 5.726, "c": 28.18}, "sites": [["Ba", "1a", 0, 0, 0], ["Ba", "1a", 0, 0, 0.1527], ["Ba", "1a", 0, 0, 0.4952], ["Ba", "1a", 0, 0, 0.6538], ["Ba", "1b", "1/3", "2/3", 0.2489], ["Ba", "1b", "1/3", "2/3", 0.4066], ["Ba", "1b", "1/3", "2/3", 0.7508], ["Ba", "1b", "1/3", "2/3", 0.9059], ["Ba", "1c", "2/3", "1/3", 0.0767], ["Ba", "1c", "2/3", "1/3", 0.3275], ["Ba", "1c", "2/3", "1/3", 0.5731], ["Ba", "1c", "2/3", "1/3", 0.8288], ["Pt", "1a", 0, 0, 0.3718], ["Pt", "1a", 0, 0, 0.8737], ["Pt", "1b", "1/3", "2/3", 0.533], ["Ti", "1a", 0, 0, 0.2754], ["Ti", "1a", 0, 0, 0.777], ["Ti", "1b", "1/3", "2/3", 0.0282], ["Ti", "1b", "1/3", "2/3", 0.1235], ["Ti", "1b", "1/3", "2/3", 0.6265], ["Ti", "1c", "2/3", "1/3", 0.1997], ["Ti", "1c", "2/3", "1/3", 0.4506], ["Ti", "1c", "2/3", "1/3", 0.7011], ["Ti", "1c", "2/3", "1/3", 0.9517], ["O", "3d", 0.1517, 0.8483, 0.3255], ["O", "3d", 0.1516, 0.8484, 0.8271], ["O", "3d", 0.1808, 0.8192, 0.5806], ["O", "3d", 0.1844, 0.8156, 0.0781], ["O", "3d", 0.5007, 0.4993, 0.9941], ["O", "3d", 0.5011, 0.4989, 0.6641], ["O", "3d", 0.5021, 0.4979, 0.1621], ["O", "3d", 0.5028, 0.4972, 0.4928], ["O", "3d", 0.8291, 0.1709, 0.4129], ["O", "3d", 0.8296, 0.1704, 0.9145], ["O", "3d", 0.8331, 0.1669, 0.2417], ["O", "3d", 0.833, 0.167, 0.7433]], "relaxed_in": "r²SCAN", "starting_structure": "a calculated one from the Materials Project"}, "values": {"mean_charges_e": {"Ba": 1.6, "Pt": 1.55, "Ti": 2.3, "O": -1.24}, "charges_of_unlike_sites_e": {"Ti1": 2.28, "Ti2": 2.28, "Ti3": 2.27, "Ti4": 2.29, "Ti5": 2.28, "Ti6": 2.34, "Ti7": 2.3, "Ti8": 2.34, "Ti9": 2.31, "O1": -1.15, "O2": -1.16, "O3": -1.16, "O4": -1.3, "O5": -1.3, "O6": -1.29, "O7": -1.3, "O8": -1.21, "O9": -1.21, "O10": -1.2, "O11": -1.3, "O12": -1.3}, "mean_basin_volumes_Å3": {"Ba": 21.3, "Pt": 12.0, "Ti": 6.9, "O": 12.4}}, "ground_state": {"method": "r²SCAN", "program": "our DFT code", "energy_above_hull_meV_per_atom": 3, "magnetic_order": "none"}, "notes_on_the_results": {"notes": ["The remaining notes are on the crystal's structure and ground state.", "The ground state's band edges weren't searched for again with spin–orbit coupling, so its gap with that may be too wide."]}, "run_times": {"this_property": ["Our DFT code, r²SCAN single point with Bader charges (60 atoms, 98 k-points): 2.0 min on 16 vCPUs (Intel Xeon)."]}}